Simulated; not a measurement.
{"formula": "CsAg2CeF8", "space_group": "I422", "property": "magnetocrystalline anisotropy and orbital moments", "method": {"name": "r²SCAN with spin–orbit coupling, by second variation with a local stand-in for r²SCAN's exchange–correlation kernel in the spins' response", "program": "dft", "known_error": "On 20 ferromagnetic metals in our tests, given their measured structures and orders, it had the measured easy direction for 15 and the anisotropy constant within a factor of two for 10, but another order can reverse its sign."}, "notes": ["These values belong to the calculated collinear order, which may well not be the real one, and another order would have others.", "The finest k-mesh has 1,728 points, with 121 empty bands and a smearing of 0.1 eV.", "The remaining notes are on the crystal's structure and ground state.", "r²SCAN leaves the 4f electron of trivalent Ce at the Fermi level, which can make an insulator a metal. A partly filled 4f shell has several states in r²SCAN, and a calculation can end in one that is up to 0.1 eV per atom above the lowest.", "Without a U, r²SCAN can turn an insulating oxide or halide with moments into a metal.", "r²SCAN can give a metal moments that are too large, or that the real one lacks, and can choose the wrong order."], "caution": "The crystal's structure or ground state is in some doubt; see the notes after the results.", "values": {"anisotropy_constant_MJ_per_m3": null}, "structure": {"cell": {"a": 6.237, "c": 10.766}, "sites": [["Cs", "2a", 0, 0, 0], ["Ag", "4d", 0, 0.5, 0.25], ["Ce", "2b", 0, 0, 0.5], ["F", "16k", 0.1345, 0.2739, 0.6167]], "relaxed_in": "r²SCAN", "starting_structure": "a calculated one, made by putting other elements into a structure from the Materials Project or the Crystallography Open Database and relaxing it with the learned potential PET-OMat"}, "ground_state": {"method": "r²SCAN", "program": "dft", "energy_above_hull_meV_per_atom": 46, "magnetic_order": "ferromagnetic", "kind_of_order_is_decided_in_this_method": false}, "notes_on_the_results": {"notes": ["None of the figures below is given as a value, since it is an oxide or a halide that comes out as a metal, which is often false and then spoils the anisotropy.", "Spin–orbit coupling is added to the collinear state by second variation. In r²SCAN the spin moments within atomic spheres are Ag 0.32, F 0.04 μB. The net spin moment gives μ₀M = 0.06 T.", "The easy axis comes out as c. Spins at right angles to it, along a, cost 0.48 meV per magnetic atom more, so K = 0.74 MJ/m³, to within about 0.01 from the k-points and their smearing.", "Orbital moments within atomic spheres, in second variation, with the spins along c and then along a, and positive where parallel to the atom's spin: Ag 0.042 and 0.091; Ce −0.020 and −0.022; F −0.001 and −0.002 μB.", "The remaining notes are on the crystal's structure and ground state.", "The magnetic order is undecided, since the lowest states are too close to rank with confidence.", "The ground state's Fermi level lies about 0.1 eV above a gap of about 0.5 eV, with 1 electron between them for every 12 atoms, and about 0.1 eV below a gap of about 0.7 eV, with 1 hole between them for every 12 atoms."]}, "run_times": {"this_property": ["r²SCAN single point with force-theorem magnetic anisotropy, 2 runs (12 atoms, 6×6×6 k-mesh, spin-polarised): 74 s and 1.8 min (12×12×12 k-mesh for the non-self-consistent bands) on 16 vCPUs.", "pymatgen, Ewald sums of magnetic dipoles: 2 s on 4 vCPUs (AMD EPYC).", "Together these used 49 vCPU-minutes."]}}